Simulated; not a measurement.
{"formula": "ZrCrPt6", "space_group": "P4/mmm", "property": "relaxed structure and formation energy", "method": {"name": "r²SCAN", "program": "our DFT code", "known_error": "On magnetic metals in our tests, it missed measured formation enthalpies by 0.08 eV per atom and volumes by 2% on average. Its competing phases and elements may have used any of our builds. Put on one zero, their energies agreed within 0.13 meV per atom in nine of ten, but about one magnetic run in fifty ended in another state."}, "notes": ["A learned potential took the relaxation's first steps, and DFT finished it. No distortion of lower symmetry was looked for, except any that an order of spins or orbitals brings, so the crystal may be unstable against one.", "The values with spin–orbit coupling rest on a further run, with no atom moved and the spins started along c. All the others leave it out. In our tests on six compounds, our DFT code and VASP differed by 0.01 eV per atom on average in the coupling's effect on the formation energy.", "The hull is built from a list of measured and predicted phases of these elements, in the same method. Most of those were relaxed by a learned potential and then loosely by DFT, which in a few left the potential's cell as it was.", "In our tests the cohesive energies of 22 transition metals missed by 0.4 eV per atom on average, and a compound carries its elements' errors in proportion.", "The states at the Fermi level are averaged over about 0.1 eV.", "A label such as Pt1 counts that element's sites, in the structure's order.", "The formation energy is relative to ω-Zr (lower in r²SCAN than its usual form), antiferromagnetic bcc Cr and fcc Pt.", "Our list of phases has no other structure of this formula, so none was compared.", "r²SCAN puts the magnetic metals Cr, Fe and Co too low in energy beside many of their compounds, so one that has been made can seem unstable, most of all where that element is among its competing phases. In our tests, the formation energies of CoSb, Co₂P, Zr₂Co, HfCo₂, FeGe, FeSi and Cr₃Si lay about 0.1 to 0.2 eV per atom above measured ones, but those of Pt's alloys with Cr or Fe (CrPt₃, FePt, FePt₃ and Fe₃Pt) lay about as far below.", "r²SCAN can give a metal moments that are too large, or that the real one lacks, and can choose the wrong order."], "caution": "Some of these results are doubtful; see the notes after them.", "structure": {"cell": {"a": 3.965, "c": 7.939}, "sites": [["Zr", "1a", 0, 0, 0], ["Cr", "1b", 0, 0, 0.5], ["Pt", "1c", 0.5, 0.5, 0], ["Pt", "1d", 0.5, 0.5, 0.5], ["Pt", "4i", 0, 0.5, 0.2537]], "relaxed_in": "r²SCAN", "before_relaxation": {"source": "a calculated one from the Alexandria database", "space_group": "P4/mmm", "cell": {"a": 3.991, "c": 7.994}, "sites": [["Zr", "1a", 0, 0, 0], ["Cr", "1b", 0, 0, 0.5], ["Pt", "1c", 0.5, 0.5, 0], ["Pt", "1d", 0.5, 0.5, 0.5], ["Pt", "4i", 0, 0.5, 0.255]]}}, "values": {"formation_energy_eV_per_atom": -0.717, "energy_above_hull_meV_per_atom": 9, "cohesive_energy_eV_per_atom": 6.12, "band_gap_eV": 0.0, "states_at_fermi_level_per_eV_per_atom": 0.9, "unenhanced_sommerfeld_coefficient_mJ_per_K2_per_mol_of_atoms": 2.11, "density_g_per_cm3": 17.48, "volume_Å3_per_atom": 15.6, "magnetic_order": "antiferromagnetic", "kind_of_order_is_decided_in_this_method": false, "net_moment_μB_per_formula_unit": 0.0, "formation_energy_with_spin_orbit_eV_per_atom": -0.691, "band_gap_with_spin_orbit_eV": 0.0, "states_at_fermi_level_with_spin_orbit_per_eV_per_atom": 0.9, "dimensions_of_bonding": 3, "is_polar": false, "nearest_neighbours_Å": {"Cr–Pt": 2.78, "Pt–Pt": 2.78, "Zr–Pt": 2.8}, "neighbours": {"Zr": "12 Pt (4 at 2.80 and 8 at 2.83 Å) [cuboctahedron]", "Cr": "12 Pt (8 at 2.78 and 4 at 2.80 Å) [cuboctahedron]", "Pt1": "4 Zr at 2.80 Å and 8 Pt at 2.83 Å [cuboctahedron]", "Pt2": "8 Pt at 2.78 Å and 4 Cr at 2.80 Å [cuboctahedron]", "Pt3": "2 Cr at 2.78 Å, 8 Pt (2 at 2.78, 4 at 2.80 and 2 at 2.83 Å) and 2 Zr at 2.83 Å [cuboctahedron]"}, "shortest_distances_of_other_pairs_Å": {"Zr–Zr": 3.96, "Cr–Cr": 3.96, "Zr–Cr": 3.97}, "lowest_mixture_of_other_formulas": [{"formula": "CrPt3", "space_group": "Pm-3m", "share_of_atoms": 0.5, "formation_energy_eV_per_atom": -0.334, "structure_is_from": "the Materials Project"}, {"formula": "ZrPt3", "space_group": "P6_3/mmc", "share_of_atoms": 0.5, "formation_energy_eV_per_atom": -1.119, "structure_is_from": "the Materials Project"}], "energy_above_that_mixture_meV_per_atom": 9}, "notes_on_the_results": {"notes": ["The magnetic order is undecided, since the lowest states are too close to rank with confidence."]}, "run_times": {"relaxation_and_ground_state": ["The learned potential PET-OMat, first guess at the structure, which DFT may not use (8 atoms): 8 s on 4 vCPUs (Intel Xeon).", "Our DFT code, r²SCAN single point, 9 runs (spin-polarised): from 10 s (8 atoms, 64 k-points) to 34 s (16 atoms, 192 k-points, light settings) on 4 vCPUs (AMD EPYC), summing to 3.2 min.", "Our DFT code, r²SCAN single point, 7 runs (spin-polarised): from 11 s (16 atoms, 196 k-points, light settings) to 41 s (32 atoms, 108 k-points, light settings) on 16 vCPUs (AMD EPYC), summing to 2.3 min.", "Our DFT code, r²SCAN relaxation (8 atoms, 294 k-points, spin-polarised, 4 steps): 12 s on 16 vCPUs (AMD EPYC).", "Our DFT code, r²SCAN single point with band energies (16 atoms, 392 k-points, bands at 111 k-points, spin-polarised): 44 s on 16 vCPUs (AMD EPYC).", "Our DFT code, r²SCAN single point with density of states (16 atoms, 98 k-points, 784-point k-mesh for the density of states, spin-polarised): 24 s on 16 vCPUs (AMD EPYC).", "Our DFT code, r²SCAN+SOC single point with density of states (16 atoms, 98 k-points, 784-point k-mesh for the density of states): 51 s on 16 vCPUs (AMD EPYC).", "Together these used 85 vCPU-minutes."]}}